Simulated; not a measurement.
{"material": "rutile TiO₂ with 1 Al for Ti and 1 F for O in 8 formula units, in the lowest arrangement found, as a (101) film clamped to the lattice of IrO₂", "wanted": "its permittivity, soft modes and gap, as a capacitor's dielectric", "series": ["rutile TiO₂ with 1 Al for Ti in 8 formula units, made neutral, in the lowest arrangement found, as a (101) film clamped to the lattice of IrO₂: what makes it neutral changes", "rutile TiO₂ with 1 Al for Ti and 1 F for O in 8 formula units, in the lowest arrangement found, as a (hkl) film clamped to the lattice of IrO₂: the film's plane changes", "rutile TiO₂ with 1 Al for Ti and 1 F for O in 8 formula units, in the lowest arrangement found, as a (101) film clamped to the lattice of an electrode: the electrode changes"], "method": "Plane-wave PAW DFT in VASP 6.6.1 (a patched build, r10), at 0 K and without spin, in a neutral periodic cell, Ti₇AlO₁₅F. It has a cutoff of 600 eV, mostly the GW potentials, a correction for Pulay stress, and 16 k-points, moved a quarter of a step off Γ. The learned potential PET-MAD relaxed all 5 distinct arrangements of the added and missing atoms, and the film keeps the stress-free cell's. It then searched for distortions from 33 shaken starts, and PBEsol relaxed its lowest minimum. The arrangements had two searches, of which the second and longer favoured symmetric ones, and replaced the first only if PBEsol put it 3 meV per formula unit lower. Each functional relaxed the atoms and the lattice itself, and went on downhill wherever a vibration at Γ was unstable, alone or with a strain, whose stiffness was taken from the learned potential. So only distortions with this cell's period were tried. The film is a bulk cell with no surfaces, which can stretch and shear out of its plane. Its strain is counted from the stress-free cell's lattice in the same functional, with the shear that its dopants' order gives it, and is positive in tension. The electrode gives only its lattice, which is relaxed in that functional without spin. The misfit is between the two crystals' lattices, each averaged to its ideal phase's symmetry. Force constants are by central differences: along all 69 directions in PBEsol, and along the soft and polar ones (13 in r²SCAN+rVV10 and 13 in the LDA) in the others, with PBEsol's between the rest. Optical permittivities and Born charges are by perturbation theory, which VASP doesn't have for meta-GGAs. So each permittivity that is labelled r²SCAN+rVV10 has that functional's structure and forces, but PBEsol's optical part and Born charges on that structure. For fields of 1 MV/cm, the atoms are relaxed at fixed strain under the field's forces on their zero-field Born charges, with the symmetry that the field leaves. Gaps are on a finer mesh through Γ. A hybrid's is for the r²SCAN+rVV10 structure, as PBEsol's gap there plus the hybrid's change from it on a coarse mesh. The dielectric-dependent hybrid is PBE0 with its share of exact exchange set to 1 over PBEsol's mean optical permittivity there.", "definitions": "Permittivities are relative and at fixed strain, for one domain with classical ions at 0 K, and have no part from moving walls, hopping defects or carriers. a, b and c are the conventional axes of the ideal rutile structure, as this cell deforms them. Where it shears them, values along a, b and c are along the three perpendicular directions that lie nearest to them. A mean is a third of the trace. A numerical range is for every force constant being 0.1 eV/Å² stiffer or softer, and a permittivity is given as over a value where a direction that carries a dipole is too flat to resolve. The permittivity between two fields is the change in electric displacement over the change in field, each applied to the relaxed cell. An axis's soft mode is the lowest transverse vibration that gives at least a tenth of the ions' permittivity along it, or else the one that gives most. Where several give about a tenth, a slight change in the forces can change which that is. Even with no strain, a film's plane can split equal vibrations, and so their share. A negative frequency is an imaginary one. A polar distortion is one that allows a polarisation which the ions on their ideal sites wouldn't, and may be only a dopant's off-centring. Shifts are from the nearest ideal sites, less the anions' mean shift. Their polarisation has no part from the electrons, and includes that of the atoms that move around a dopant or vacancy, which isn't ferroelectricity. Space groups hold within 0.012 Å, and coordinations are Hoppe's effective ones. A cell's framework is the bonds of the cations on Ti's sites, up to 1.3 times each one's mean length. The cell counts as its phase while it keeps most of the ideal framework's bonds, gains few others, and keeps roughly its shape, so it may be tilted, distorted, or rebuilt around a dopant.", "known_errors": ["Against measurements, where the first method is judged by marks that were set beforehand. In these checks alone, a cell with any polar distortion counts as having a 1/ε of 0, since none of the measured crystals is ferroelectric.", "1/ε of rutile, anatase, SnO₂ and GeO₂ at room temperature, in r²SCAN+rVV10, PBEsol and the LDA: 7 values are off by a mean 27%, 31% and 21%, or with signs −23%, −31% and −19% (mark 20%). That misses.", "1/ε of rutile, titanates and BaZrO₃ under 50 K, in r²SCAN+rVV10, PBEsol and the LDA: 6 values are off by a mean 32%, 49% and 31%, or with signs −27%, −49% and −2.7% (mark 20%). That misses.", "1/ε between undoped oxides or their axes, in r²SCAN+rVV10, PBEsol and the LDA: 20 changes are off by 23%, 24% and 26% of their mean size (mark 50%); the sign is right in 20, 20 and 20 of 20 (mark 80%). That passes. Scored again afterwards, with each polar cell's own permittivity: 20 changes are off by 24%, 26% and 26% of their mean size; the sign is right in 20, 19 and 20 of 20.", "1/ε with doping or alloying, in rutile, perovskites and MgO, where Al in rutile has only a sign, in r²SCAN+rVV10, PBEsol and the LDA: 7 changes are off by 132%, 122% and 136% of their mean size (mark 50%); the sign is right in 8, 5 and 7 of 10 (mark 80%). That misses. Scored again afterwards, with each polar cell's own permittivity: 7 changes are off by 62%, 72% and 63% of their mean size; the sign is right in 8, 6 and 7 of 10.", "Anatase's soft mode under strain, with no measurement on strained rutile, in r²SCAN+rVV10, PBEsol and the LDA: 3 changes are off by 113%, 121% and 62% of their mean size (mark 50%); the sign is right in 3, 3 and 3 of 3 (mark 100%). That misses.", "SrTiO₃'s permittivity between ±1 MV/cm at room temperature, from a fit that is probably extrapolated, and which of two directions in rutile a field lowers more, in r²SCAN+rVV10, PBEsol and the LDA: 1 value is off by 39%, 54% and 17%, or with signs 39%, 54% and 17% (mark 30%); the sign is right in 1, 1 and 1 of 1 (mark 100%). That misses.", "Undoped oxides' soft modes at room temperature, in r²SCAN+rVV10, PBEsol and the LDA: 11 values are off by a mean 17%, 27% and 15%, or with signs −14%, −27% and −9% (mark 15%). That misses.", "Lattice constants from rutile to RuO₂, IrO₂ and SnO₂, in r²SCAN+rVV10, PBEsol and the LDA: 6 changes are off by 10%, 17% and 16% of their mean size (mark 20%); the sign is right in 6, 6 and 6 of 6 (mark 100%). That passes.", "Undoped oxides' lattice constants at room temperature, in r²SCAN+rVV10, PBEsol and the LDA: 12 values are off by a mean 0.2%, 0.3% and 1.2%, or with signs −0.2%, −0.3% and −1.2% (mark 0.5%). That passes.", "Undoped oxides' optical permittivity, which for the first method is PBEsol's on its structure, in r²SCAN+rVV10, PBEsol and the LDA: 7 values are off by a mean 15%, 16% and 15%, or with signs 15%, 16% and 15% (mark 10%). That misses.", "Undoped oxides' gaps, mostly optical ones, in HSE06, the dielectric-dependent hybrid, r²SCAN+rVV10, PBEsol and the LDA: 18 values are off by a mean 8%, 6%, 29%, 42% and 40%, or with signs −2.6%, 3.0%, −29%, −42% and −40% (mark 10%); 11 changes are off by 38%, 20%, 38%, 48% and 43% of their mean size (mark 50%); the sign is right in 10, 11, 10, 9 and 10 of 11 (mark 80%). That passes.", "Undoped rutile TiO₂ is much too soft here. Its permittivity in r²SCAN+rVV10 is about 270 along a and 440 along c, against a measured 90 and 167 at room temperature, and 115 and 251 at 4 K (Samara and Peercy). So it probably turns polar too readily with strain or dopants. In PBEsol even the stress-free crystal distorts, by its vibration at (½, ½, ¼), which the real one doesn't.", "A ferroelectric cell's permittivity is that of one frozen domain. So a dopant or strain that makes it more polar can lower it here, and yet raise it at room temperature, by bringing the Curie point nearer. No such permittivity has a check against measurements.", "A finer k-mesh moved a soft mode's force constant by up to 0.1 eV/Å² in rutile, anatase and SrTiO₃, which is about 3% of a permittivity of 100, and 30% of one of 1,000. Equivalent axes can differ by as much. Four cases were repeated whole on finer meshes, which moved their gaps by under 1%.", "In the first 63 repeats in Quantum ESPRESSO, with other potentials, PBEsol's 1/ε differed by a median 3%. Soft crystals differed more: KTaO₃'s permittivity was about 330 here and 2,500 there, and BaO's 109 and 75.", "A doped cell is one arrangement, and not an average over them. So the arrangement, and the cell's shape, can decide the sign of a change, and of a trend with the share.", "The learned potential slightly favours polar forms. Of the first 135 cells that were searched again from another seed, two ended lower, by 1 and 4 meV per formula unit. "], "static_permittivity_normal_to_the_film": {"r²SCAN+rVV10": 96.9, "PBEsol": 126, "LDA": 97.4}, "static_permittivity_along_a_b_c": {"r²SCAN+rVV10": [85.5, 71.5, 111], "PBEsol": [93.0, 76.3, 149], "LDA": [94.6, 76.8, 108]}, "mean_static_permittivity": {"r²SCAN+rVV10": 89.4, "PBEsol": 106, "LDA": 93.0}, "principal_static_permittivities": {"r²SCAN+rVV10": [66.3, 86.1, 116], "PBEsol": [72.6, 93.7, 152], "LDA": [65.6, 97.0, 116]}, "optical_permittivity_along_a_b_c": {"PBEsol on the r²SCAN+rVV10 structure": [6.47, 6.27, 7.4], "PBEsol": [6.43, 6.23, 7.37], "LDA": [6.53, 6.33, 7.46]}, "normal to the film": {"static_permittivity's_numerical_range": {"r²SCAN+rVV10": [93.6, 100], "PBEsol": [120, 132], "LDA": [94.0, 101]}, "permittivity_between_fields_of_±1_MV_per_cm": {"r²SCAN+rVV10": 94.1, "PBEsol": 115, "LDA": 96.1}, "polarisation_gained_in_each_field_uC_per_cm2": {"r²SCAN+rVV10": [8.21, 8.29], "PBEsol": [9.99, 10.24], "LDA": [8.65, 8.2]}, "energy_stored_in_each_field_J_per_cm3": {"r²SCAN+rVV10": [4.05, 4.09], "PBEsol": [4.77, 4.87], "LDA": [4.34, 4.02]}}, "soft_mode_along_a_b_c_per_cm": {"r²SCAN+rVV10": [78, 101, 122], "PBEsol": [95, 110, 107], "LDA": [65, 65, 124]}, "its_share_of_the_ions'_permittivity": {"r²SCAN+rVV10": [0.11, 0.1, 0.61], "PBEsol": [0.15, 0.1, 0.64], "LDA": [0.22, 0.19, 0.58]}, "the_cell's_lowest_and_highest_optical_vibration_per_cm": {"PBEsol": [68, 818]}, "gap_eV": {"r²SCAN+rVV10": 2.47, "PBEsol": 2.1, "LDA": 2.07, "HSE06": 3.68, "dielectric-dependent hybrid": 3.47}, "dielectric-dependent_hybrid's_share_of_exact_exchange": 0.149, "space_group": {"r²SCAN+rVV10": "P1, whose arrangement is itself polar", "PBEsol": "P1, whose arrangement is itself polar", "LDA": "P1, whose arrangement is itself polar"}, "a_b_c_A": {"r²SCAN+rVV10": [4.621, 4.474, 2.951], "PBEsol": [4.628, 4.473, 2.944], "LDA": [4.591, 4.44, 2.921]}, "angles_deg": {"r²SCAN+rVV10": [90.0, 89.8, 89.2], "PBEsol": [90.0, 89.6, 89.1], "LDA": [90.0, 89.8, 89.3]}, "volume_per_formula_unit_A3": {"r²SCAN+rVV10": 30.5, "PBEsol": 30.47, "LDA": 29.77}, "mean_polar_shift_of_Ti_along_a_b_c_A": {"r²SCAN+rVV10": [-0.01, -0.012, -0.052], "PBEsol": [-0.013, -0.014, -0.055], "LDA": [-0.004, -0.007, -0.051]}, "polarisation_of_the_ions'_shifts_by_formal_charges_uC_per_cm2": {"r²SCAN+rVV10": 9.0, "PBEsol": 9.9, "LDA": 8.7}, "as_a_film": {"normal_along_a_b_c": [0.54, 0.0, 0.84], "electrode's_a_c_A": {"r²SCAN+rVV10": [4.474, 3.161], "PBEsol": [4.472, 3.154], "LDA": [4.44, 3.14]}, "strain_of_a_c_that_sets_the_plane_percent": {"r²SCAN+rVV10": [-2.12, 7.39], "PBEsol": [-2.4, 7.49], "LDA": [-2.15, 7.73]}, "mean_stress_in_the_plane_GPa": {"r²SCAN+rVV10": -1.9, "PBEsol": -2.5, "LDA": -1.8}, "energy_over_the_stress-free_cell_meV_per_formula_unit": {"r²SCAN+rVV10": 6.2, "PBEsol": 8.1, "LDA": 5.8}}, "what_explains_them_in_r²SCAN+rVV10": {"by_element": {"Al": {"mean_bond_A": 1.899, "shortest_bond_A": 1.883, "coordination": 6.0, "largest_shift_A": 0.03, "mean_PBEsol_born_charge_along_a_b_c_e": [3.64, 3.54, 3.85]}, "Ti": {"mean_bond_A": 1.938, "shortest_bond_A": 1.794, "coordination": 5.7, "largest_shift_A": 0.21, "mean_PBEsol_born_charge_along_a_b_c_e": [5.95, 5.69, 6.9]}, "O": {"largest_shift_A": 0.09, "mean_PBEsol_born_charge_along_a_b_c_e": [-2.91, -2.79, -3.37]}, "F": {"largest_shift_A": 0.11, "mean_PBEsol_born_charge_along_a_b_c_e": [-1.6, -1.56, -1.69]}}, "framework's_bonds": {"ideal": 48, "lost": 0, "new": 0}, "valence_edge": {"over_the_mean_potential_at_the_oxygen_cores_eV": 122.69, "elements'_shares": {"O": 0.96}}, "conduction_edge": {"over_the_mean_potential_at_the_oxygen_cores_eV": 125.15, "elements'_shares": {"Ti": 0.94, "O": 0.06}}}, "changes": {"from": "rutile TiO₂ with 1 Al for Ti and 1 F for O in 8 formula units, in the lowest arrangement found, stress-free", "1000 over the mean static permittivity": {"r²SCAN+rVV10": 0.2, "PBEsol": 0.5, "LDA": 0.3, "methods_agree_on_the_sign": "too close to tell"}, "the gap, in eV": {"r²SCAN+rVV10": 0.04, "PBEsol": 0.03, "LDA": 0.03, "HSE06": 0.03, "dielectric-dependent hybrid": 0.02, "methods_agree_on_the_sign": "too close to tell"}}, "r²SCAN+rVV10_structure": {"cell_A": [[4.65, 4.505, -0.21], [4.582, -4.442, -0.213], [-4.903, -0.03, -5.683]], "fractional_positions": {"Al": "0.3704 0.8715 0.7434", "Ti": "0.1217 0.6351 0.2675; 0.8893 0.3850 0.7696; 0.2399 0.2513 0.5021; 0.6209 0.1356 0.2714; 0.0321 0.9999 0.9969; 0.7371 0.7478 0.4968; 0.4955 0.4941 0.9907", "O": "0.3821 0.1735 0.7476; 0.3685 0.5737 0.7480; 0.0564 0.7598 0.5051; 0.4467 0.7454 0.5050; 0.1142 0.3174 0.2451; 0.1283 0.9277 0.2442; 0.1984 0.4927 0.0014; 0.8673 0.0711 0.7499; 0.8831 0.6791 0.7500; 0.5516 0.2576 0.4991; 0.9433 0.2415 0.4986; 0.6332 0.4249 0.2467; 0.3109 0.0029 0.9907; 0.6181 0.8211 0.2472; 0.8049 0.5085 0.0009", "F": "0.6863 0.9827 0.9820"}}, "notes_on_the_results": {"doubts": ["The dopants have one of several orientations to the film, the same at every strain. In the stress-free cell, PBEsol's permittivity is 134 normal to this plane, and 134 to 155 over the planes that are equivalent without dopants or distortions."]}, "run_times": ["a search with the learned potential PET-MAD, 3 runs (12 to 24 atoms): 35 to 152 s each on 16 vCPUs (AMD EPYC).", "a search with the learned potential PET-MAD (24 atoms): 161 s on 32 vCPUs (AMD EPYC).", "PBEsol relaxation in VASP, 8 runs (12 to 24 atoms): 234 to 422 s each on 16 vCPUs (AMD EPYC).", "PBEsol forces on displaced atoms in VASP, 20 runs (24 atoms): 692 to 1,081 s each on 16 vCPUs (AMD EPYC, Intel Xeon).", "r²SCAN+rVV10 relaxation in VASP, 3 runs (12 to 24 atoms): 812 to 1,019 s each on 16 vCPUs (AMD EPYC).", "PBEsol permittivity and Born charges by perturbation theory in VASP, 3 runs (24 atoms): 864 to 1,431 s each on 16 vCPUs (AMD EPYC).", "r²SCAN+rVV10 forces on displaced atoms in VASP, 11 runs (24 atoms): 620 to 1,068 s each on 16 vCPUs (AMD EPYC, Intel Xeon).", "r²SCAN+rVV10 relaxation under constant forces in VASP, 3 runs (24 atoms): 815 to 1,383 s each on 16 vCPUs (AMD EPYC, Intel Xeon).", "r²SCAN+rVV10 levels on a fine mesh in VASP (24 atoms): 452 s on 16 vCPUs (AMD EPYC).", "PBEsol relaxation under constant forces in VASP, 2 runs (24 atoms): 330 to 349 s each on 16 vCPUs (AMD EPYC).", "PBEsol levels on a fine mesh in VASP, 3 runs (24 atoms): 191 to 286 s each on 16 vCPUs (AMD EPYC).", "LDA relaxation in VASP, 3 runs (12 to 24 atoms): 210 to 499 s each on 16 vCPUs (AMD EPYC).", "LDA forces on displaced atoms in VASP, 6 runs (24 atoms): 154 to 624 s each on 16 vCPUs (AMD EPYC, Intel Xeon).", "LDA permittivity and Born charges by perturbation theory in VASP (24 atoms): 878 s on 16 vCPUs (AMD EPYC).", "LDA relaxation under constant forces in VASP, 2 runs (24 atoms): 236 to 429 s each on 16 vCPUs (AMD EPYC, Intel Xeon).", "LDA levels on a fine mesh in VASP (24 atoms): 215 s on 16 vCPUs (AMD EPYC).", "HSE06 single point in VASP, 2 runs (24 atoms): 399 to 576 s each on 32 vCPUs (Intel Xeon).", "dielectric-dependent hybrid single point in VASP (24 atoms): 500 s on 32 vCPUs (AMD EPYC)."]}